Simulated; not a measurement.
{"formula": "C6H14F4N2O2Zr", "space_group": "P-1", "property": "band gap", "method": {"name": "HSE06, without phonons or spin–orbit coupling, but for the values that name the coupling", "program": "dft", "known_error": "In our tests on crystals of molecules or rare-gas atoms, HSE06's gap was 2 to 4.6 eV narrower than our G₀W₀'s and 3.8 narrower than one measured band gap, though 0.3 above one edge of absorption."}, "notes": ["HSE06's band edges were sought on its k-mesh, at points where the ground state's bands lie at or near their edges, and where its own levels pointed to a narrower gap. So a place that symmetry doesn't fix is usually taken from those bands, and is only rough.", "Coordinates of k are in the reciprocal axes of the conventional cell."], "structure": {"cell": {"a": 8.153, "b": 8.672, "c": 9.556, "alpha": 96.1, "beta": 114.39, "gamma": 117.7}, "sites": [["N", "2i", 0.0547, 0.4051, 0.3616], ["N", "2i", 0.2521, 0.0108, 0.2342], ["H", "2i", 0.0214, 0.165, 0.408], ["H", "2i", 0.0486, 0.547, 0.2035], ["H", "2i", 0.0183, 0.7015, 0.473], ["H", "2i", 0.0155, 0.8497, 0.2858], ["H", "2i", 0.0349, 0.0896, 0.1387], ["H", "2i", 0.2226, 0.8436, 0.6877], ["H", "2i", 0.2629, 0.8617, 0.3902], ["H", "2i", 0.257, 0.0579, 0.4551], ["H", "2i", 0.2503, 0.1848, 0.0985], ["H", "2i", 0.297, 0.6192, 0.5948], ["H", "2i", 0.3019, 0.2736, 0.2988], ["H", "2i", 0.3524, 0.6484, 0.4322], ["H", "2i", 0.3687, 0.4814, 0.521], ["H", "2i", 0.3617, 1.0032, 0.0777], ["Zr", "2i", 0.4454, 0.6464, 0.0964], ["C", "2i", 0.0495, 0.7543, 0.5961], ["C", "2i", 0.0486, 0.5791, 0.779], ["C", "2i", 0.1929, 0.9403, 0.3488], ["C", "2i", 0.2073, 0.148, 0.1891], ["C", "2i", 0.282, 0.5487, 0.484], ["C", "2i", 0.3299, 0.9451, 0.1668], ["O", "2i", 0.2452, 0.6987, 0.8871], ["O", "2i", 0.3687, 0.8258, 0.2037], ["F", "2i", 0.1619, 0.4212, 0.0325], ["F", "2i", 0.3073, 0.13, 0.8897], ["F", "2i", 0.3937, 0.4959, 0.8691], ["F", "2i", 0.413, 0.3067, 0.6643]], "relaxed_in": "r²SCAN+rVV10", "starting_structure": "a measured one from the Crystallography Open Database"}, "values": {"band_gap_eV": 6.12, "gap_type": "indirect", "valence_top_at": "zone-boundary point k = (0, 0, 0.5)", "conduction_bottom_at": "near k = (0.21, 0.3, −0.68)", "least_direct_gap_eV": 6.15, "least_direct_gap_at": "zone-boundary point k = (0, 0, 0.5)", "band_gap_with_spin_orbit_eV": 6.12}, "ground_state": {"method": "r²SCAN+rVV10", "program": "dft", "energy_above_hull_meV_per_atom": 140, "band_gap_eV": 5.02, "magnetic_order": "none"}, "notes_on_the_results": {"notes": ["Spin–orbit coupling doesn't change the gap in r²SCAN on this structure, and so is taken not to change HSE06's.", "The remaining notes are on the crystal's structure and ground state.", "Its volume ends 7% smaller than in the measured structure from which it began. The calculation leaves out thermal and zero-point expansion."]}, "run_times": {"this_property": ["HSE06 single point with band energies (58 atoms, 12 k-points, bands at 9 k-points): 34 s on 16 vCPUs (Intel Xeon).", "r²SCAN single point, 2 runs (58 atoms): 6 s (3×3×3 k-mesh) and 34 s (80 k-points) on 16 vCPUs.", "r²SCAN single point with band energies, 2 runs (58 atoms, 3×3×3 k-mesh): 13 s (bands at 68 k-points) and 26 s (bands at 108 k-points) on 16 vCPUs (AMD EPYC).", "r²SCAN+SOC single point with band energies (58 atoms, 3×3×3 k-mesh, with a search for the band edges over many further k-points): 45 s on 16 vCPUs (Intel Xeon).", "Together these used 42 vCPU-minutes.", "Of these, the runs added for a study of the band edges with spin–orbit coupling (methods run: r²SCAN, r²SCAN+SOC) used 33 vCPU-minutes.", "A calculation may also rest on runs that weren't added for it."]}}